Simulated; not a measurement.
{"formula": "GdPuO4", "space_group": "I4_1/amd", "property": "magnetic ground state among collinear orders", "method": {"name": "r²SCAN+U (U = 1 eV on Pu)", "program": "dft", "known_error": "Our tests don't give its error for the magnetic order of a compound of Np or Pu, and it can choose the wrong order, or give one to a crystal that really has none."}, "notes": ["The moments are spins alone, and a site's is that within a sphere whose radius is about 0.4 of its atom's shortest bond.", "The values with spin–orbit coupling rest on a further run, with no atom moved and the spins started along c. All the others leave it out. A small change in an actinide's spin doesn't show that the coupling matters little.", "The moments on plutonium are the spins alone, without the orbital moment, which opposes the spin and is usually as large or larger. The real moments on plutonium, and their order, may be quite different, or they may vanish."], "caution": "Some of these results are doubtful; see the notes after them.", "values": {"magnetic_order": "ferromagnetic", "kind_of_order_is_decided_in_this_method": true, "net_moment_μB_per_formula_unit": 10.0, "magnetisation_T": 1.52, "site_moments_μB": {"Gd": 6.87, "Pu": 3.0, "O": -0.08}, "with_spin_orbit": {"sizes_of_spin_moments_μB": {"Gd": 6.84, "Pu": 2.82}, "net_spin_moment_μB_per_formula_unit": 9.84}, "without_it_on_the_same_k_points": {"sizes_of_spin_moments_μB": {"Gd": 6.87, "Pu": 3.0}, "net_spin_moment_μB_per_formula_unit": 10.0}, "list_of_orders": [{"order": "parallel spins", "energy_meV_per_magnetic_atom": 0}, {"order": "spins opposed in 1/4 of the Pu–Pu pairs at 3.78 Å, half at 6.57 Å and 1/4 of the Gd–Pu pairs at 3.78 Å", "energy_meV_per_magnetic_atom": 5.7}, {"order": "spins opposed in 1/4 of the Pu–Pu pairs at 3.78 Å, 3/4 at 6.57 Å and 1/4 of the Gd–Pu pairs at 3.78 Å", "energy_meV_per_magnetic_atom": 7.0}, {"order": "Gd opposed to Pu (spins opposed in none of the Pu–Pu pairs at 3.78 Å, none at 6.57 Å and all of the Gd–Pu pairs at 3.78 Å)", "energy_meV_per_magnetic_atom": 13.3}, {"order": "spins opposed in all of the Pu–Pu pairs at 3.78 Å, all at 6.57 Å and none of the Gd–Pu pairs at 3.78 Å", "energy_meV_per_magnetic_atom": 16.4}]}, "structure": {"origin_choice": 2, "cell": {"a": 5.376, "c": 10.642}, "sites": [["Gd", "4a", 0, 0.75, 0.125], ["Pu", "4b", 0, 0.25, 0.375], ["O", "16f", 0.2663, 0, 0]], "relaxed_in": "r²SCAN+U (U = 1 eV on Pu)", "starting_structure": "a guess, made by putting other elements into another crystal's structure, and relaxing or resizing it with learned potentials"}, "ground_state": {"method": "r²SCAN+U", "program": "dft", "energy_above_hull_meV_per_atom": 5}, "notes_on_the_results": {"notes": ["By their coarse meshes of k-points, the list's energies can be several meV off.", "This is the lowest state found from 13 collinear starts. The list's distances and energies, per Gd or Pu atom, are from rougher runs with fewer k-points, on the structure relaxed from parallel spins. With the full k-points, and relaxed only where that promised a gain, the best other state of short period (spins opposed in 1/4 of the Pu–Pu pairs at 3.78 Å, 3/4 at 6.57 Å and 1/4 of Gd–Pu at 3.78 Å) lies 7.0 meV per Gd or Pu atom higher. An order that turns over less often, as with two layers up and two down, or unevenly, as with one spin in four, lies closer to parallel spins, at +5.7 meV per Gd or Pu atom with the full k-points, but isn't counted as the best other state. The gap depends on the magnetic order: on the k-points of the final runs in r²SCAN+U, an order with opposed spins at +7.0 meV per Gd or Pu atom has a gap about 0.4 eV wider than the given order's. The list leaves out further states, from +9.4 up.", "The electrons with a U may settle in several states, and this is the lowest that a search found in this cell."]}}